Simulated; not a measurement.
{"series": "Capture at the levels of Li_Ga–Li_i in wurtzite GaN", "what_changes": "the charge", "about": "These values are gathered from the members' own records, and the series may have further members that aren't given here. A pair of members is compared in the methods that have both. The methods disagree on it if two put it in opposite orders, each by more than any stated margin, and it's otherwise too close to tell if one is within that margin. Signs are counted likewise. A percentage is null where the mean size is within the margin. Agreement between methods doesn't show that they're right.", "quantities": [{"quantity": "the level above the valence band, in eV", "methods_and_checks": ["DFT, in supercells of 120 to 224 sites, with the screened hybrid HSE06, r²SCAN with 1/ε∞ of exact exchange (DD-r²SCAN), the middle-range hybrid HISS and plain r²SCAN. Each has its own band edges and its own curves, along the line between the two charges' minima. A small v is a vacancy. HSE06's levels passed their lab check, missing 55 measured ones, mostly in Si, Ge and GaN, by 0.13 eV on average (10% of the gap), while HISS's and r²SCAN's failed it. HSE06's differences within a host missed by 0.14 eV, nearly their own mean size, its only three in oxides were about 0.4 eV too shallow, and no gate oxide or silicon nitride was checked."], "members": [{"member": "(+1/0)", "note": "Its own record has further notes. It's outside the gap in r²SCAN.", "HSE06": 0.23, "DD-r²SCAN": 0.52, "HISS": 0.63, "r²SCAN": -0.14}, {"member": "(0/-1)", "note": "Its own record has further notes.", "HSE06": 0.59, "DD-r²SCAN": 0.88, "HISS": 0.99, "r²SCAN": 0.21}], "agreement": {"margin": 0.03, "all methods": {"on_each_pair's_order": {"disagree": 0}}, "DD-r²SCAN against HSE06": {"on_each_member's_sign": {"agree": 2, "disagree": 0}, "on_each_pair's_order": {"disagree": 0}, "mean_difference": 0.29, "mean_absolute_difference_as_percent_of_the_mean_size": 70.7, "mean_absolute_difference_in_changes_between_members_as_percent_of_their_mean_size": 0.0}, "HISS against HSE06": {"on_each_member's_sign": {"agree": 2, "disagree": 0}, "on_each_pair's_order": {"disagree": 0}, "mean_difference": 0.4, "mean_absolute_difference_as_percent_of_the_mean_size": 97.6, "mean_absolute_difference_in_changes_between_members_as_percent_of_their_mean_size": 0.0}, "r²SCAN against HSE06": {"on_each_pair's_order": {"disagree": 0}, "mean_difference": -0.375, "mean_absolute_difference_as_percent_of_the_mean_size": 91.5, "mean_absolute_difference_in_changes_between_members_as_percent_of_their_mean_size": 2.8}}}, {"quantity": "the mean of the two charges' relaxation energies, in eV", "methods_and_checks": ["DFT, in supercells of 120 to 224 sites, with the screened hybrid HSE06, r²SCAN with 1/ε∞ of exact exchange (DD-r²SCAN), the middle-range hybrid HISS and plain r²SCAN. Each has its own band edges and its own curves, along the line between the two charges' minima. A small v is a vacancy. These missed their lab check: 20 in HSE06, mostly in GaN, were too large by 0.17 eV on average (53% of their mean), as an offset and not a factor, though changes within a host were good to 28%."], "members": [{"member": "(+1/0)", "note": "Its own record has further notes. HSE06's and DD-r²SCAN's rest on an extended curve.", "HSE06": 0.54, "DD-r²SCAN": 0.62, "HISS": 0.77, "r²SCAN": 0.17}, {"member": "(0/-1)", "note": "Its own record has further notes. HSE06's, DD-r²SCAN's and r²SCAN's rest on an extended curve.", "HSE06": 0.67, "DD-r²SCAN": 0.75, "HISS": 0.79}]}, {"quantity": "the classical barrier to capturing a hole, in eV, where the level is in the gap and the curves give one under 2.5", "methods_and_checks": ["DFT, in supercells of 120 to 224 sites, with the screened hybrid HSE06, r²SCAN with 1/ε∞ of exact exchange (DD-r²SCAN), the middle-range hybrid HISS and plain r²SCAN. Each has its own band edges and its own curves, along the line between the two charges' minima. A small v is a vacancy. These missed their lab check: half of 16 in HSE06 were 0.12 to 2.3 eV where the measured activation energy is under 0.09, so a high one doesn't show that the real capture is slow."], "members": [{"member": "(+1/0)", "note": "Its own record has further notes. DD-r²SCAN's rests on an extended curve.", "HSE06": 0.05, "DD-r²SCAN": 0.0, "HISS": 0.0}, {"member": "(0/-1)", "note": "Its own record has further notes. HSE06's, DD-r²SCAN's, HISS's and r²SCAN's rest on an extended curve.", "HSE06": 0.0, "DD-r²SCAN": 0.01, "HISS": 0.0, "r²SCAN": 0.0}], "agreement": {"margin": 0.03, "all methods": {"on_each_member's_sign": {"agree": 0, "disagree": 0, "too_close_to_tell": 2}, "on_each_pair's_order": {"agree": 0, "disagree": 0}}, "DD-r²SCAN against HSE06": {"on_each_member's_sign": {"agree": 0, "disagree": 0, "too_close_to_tell": 2}, "on_each_pair's_order": {"agree": 0, "disagree": 0}, "mean_difference": -0.02, "mean_absolute_difference_as_percent_of_the_mean_size": null, "mean_absolute_difference_in_changes_between_members_as_percent_of_their_mean_size": 120.0}, "HISS against HSE06": {"on_each_member's_sign": {"agree": 0, "disagree": 0, "too_close_to_tell": 2}, "on_each_pair's_order": {"agree": 0, "disagree": 0}, "mean_difference": -0.025, "mean_absolute_difference_as_percent_of_the_mean_size": null, "mean_absolute_difference_in_changes_between_members_as_percent_of_their_mean_size": 100.0}}}]}